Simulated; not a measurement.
{"formula": "LiIn", "space_group": "Fd-3m", "property": "relaxed structure and ground state", "method": {"name": "vdW-DF3-opt2", "program": "VASP 6.6.1", "in_general": "The crystal is relaxed with density functional theory in VASP, a plane-wave PAW code, using vdW-DF3-opt2, a nonlocal van der Waals functional, with spin. DFT starts from a learned potential's guess (PET-MAD or PET-OMat) where that lies near the starting structure, and from the starting structure too where the guess goes far. A few collinear magnetic orders are tried wherever a moment survives, and the relaxation keeps the starting symmetry unless such an order lowers it. All this is at 0 K, for perfectly ordered crystals, without zero-point energy, spin–orbit coupling or a Hubbard U. VASP gives the energies, forces and stresses, and our own optimiser moves the atoms and the cell, with the stress corrected for the finite cutoff."}, "values": {"volume_Å3_per_atom": 19.91, "density_g_per_cm3": 5.08, "formation_energy_eV_per_atom": -0.28, "band_gap_eV": 0.0, "magnetic_order": "none"}, "structure": {"origin_choice": 2, "cell": {"a": 6.829}, "sites": [["Li", "8a", 0.125, 0.125, 0.125], ["In", "8b", 0.375, 0.375, 0.375]], "relaxed_in": "vdW-DF3-opt2", "starting_structure": "a measured one from the Crystallography Open Database", "before_relaxation": {"space_group": "Fd-3m", "origin_choice": 2, "cell": {"a": 6.786}, "sites": [["Li", "8a", 0.125, 0.125, 0.125], ["In", "8b", 0.375, 0.375, 0.375]]}}, "measured": ["Measured at an unlisted temperature: a = 6.786 Å (Zeitschrift für Physikalische Chemie, Abteilung B: Chemie der Elementarprozesse, Aufbau der Materie 20, 245, 1933; COD 1539527). Cells that old were often given in kX units, and so may be 0.2% too short. The relaxed volume is 1.9% larger."], "notes_on_the_results": {"notes": ["Relaxed LiIn: space group Fd-3m, 4 atoms in the primitive cell, 19.91 Å³ per atom, 5.08 g/cm³", "Neighbours: Li has 10 In (4 at 2.96 and 6 at 3.41 Å) and 4 Li at 2.96 Å. In has 10 Li (4 at 2.96 and 6 at 3.41 Å) and 4 In at 2.96 Å.", "Formation energy: −0.280 eV per atom, from bcc Li (space group Im-3m) and tetragonal In (space group I4/mmm).", "Magnetism: no moments survive from a start with parallel spins.", "Band gap (vdW-DF3-opt2): none, so it is a metal. Its electrons could fill whole bands, but these overlap the next by at least 0.78 eV. The density of states at the Fermi level, averaged over about 0.1 eV, is 0.20 per eV per atom."]}, "run_times": {"this_calculation": ["VASP, vdW-DF3-opt2 single point (4 atoms, 4×4×4 k-mesh, spin-polarised, light settings): 20 s on 16 vCPUs (AMD EPYC).", "The learned potential PET-OMat, finite-difference Hessian to precondition DFT's relaxation, 2 runs (4 atoms): 8 to 9 s each on 4 vCPUs (AMD EPYC).", "VASP, vdW-DF3-opt2 relaxation, 2 runs (4 atoms): 26 s (6×6×6 k-mesh, 2 steps) and 2.0 min (11×11×11 k-mesh, 3 steps) on 16 vCPUs (AMD EPYC).", "VASP, vdW-DF3-opt2 single point with band energies (4 atoms, 8×8×8 k-mesh, bands at 68 k-points): 42 s on 16 vCPUs (AMD EPYC).", "Together these used 56 vCPU-minutes."]}}